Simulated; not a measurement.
{"formula": "TlSnIF2", "space_group": "P2_1/m", "property": "electric field gradients and quadrupole couplings", "method": {"name": "r²SCAN+rVV10", "program": "dft", "known_error": "In our tests on 74 crystals, 83 quadrupole couplings of various elements lay typically 10% from the measured ones, and within 25% four times in five, though small ones can be far off."}, "notes": ["The gradients are for atoms at rest. Vzz is the tensor's principal value of largest size. A coupling is the size of eQVzz/h, for the isotope's tabulated quadrupole moment Q (Stone, IAEA, INDC(NDS)-0833, 2021). A site's number counts its element's sites in the structure's order.", "Spin–orbit coupling is left out, which can move the gradients at and beside Tl, Sn and I. In our tests it moved some heavy elements' by next to nothing, and Bi's in Bi₂Se₃ by over half.", "We haven't compared a gradient at Tl with measurement, so the known error doesn't cover it.", "The remaining notes are on the crystal's structure and ground state.", "Without spin–orbit coupling, the gap in r²SCAN+rVV10 of a halide of Tl or Pb is typically about 10% too narrow.", "With spin–orbit coupling a gap in r²SCAN+rVV10 is usually too narrow, so it needn't be nearer the real one than the gap without."], "caution": "The crystal's structure or ground state is in some doubt; see the notes after the results.", "values": {"sites": {"Tl": {"Vzz_1e21_V_per_m2": -6.66, "asymmetry": 0.06}, "Sn": {"Vzz_1e21_V_per_m2": -24.0, "asymmetry": 0.29}, "I": {"Vzz_1e21_V_per_m2": 9.85, "asymmetry": 0.52, "Vzz_axis": "along its bonds to F and Tl", "isotope": "127I", "quadrupole_coupling_size_MHz": 164, "highest_NQR_line_MHz": 46.9}, "F1": {"Vzz_1e21_V_per_m2": -5.94, "asymmetry": 0.24}, "F2": {"Vzz_1e21_V_per_m2": 8.24, "asymmetry": 0.22}}}, "structure": {"cell": {"a": 6.642, "b": 4.383, "c": 9.256, "beta": 101.99}, "sites": [["Tl", "2e", 0.1656, 0.25, 0.4202], ["Sn", "2e", 0.1916, 0.25, 0.9281], ["I", "2e", 0.5924, 0.25, 0.2989], ["F", "2e", 0.9415, 0.25, 0.0551], ["F", "2e", 0.9555, 0.25, 0.7485]], "relaxed_in": "r²SCAN+rVV10", "starting_structure": "a calculated one from the Alexandria database"}, "ground_state": {"method": "r²SCAN+rVV10", "program": "dft", "energy_above_hull_meV_per_atom": 38, "magnetic_order": "none"}, "notes_on_the_results": {"notes": ["By Löwdin's projections, I's p orbital along the axis of Vzz holds 1.70 electrons, and the two across it 1.79 each on average. These counts move charge from anions to cations, so they compare only between sites with like neighbours, and to about 0.03 electron. In our tests an imbalance of under 0.2 electron followed the gradient poorly.", "The remaining notes are on the crystal's structure and ground state.", "The crystal's relaxation moved far from the starting structure."]}, "run_times": {"this_property": ["r²SCAN+rVV10 single point with electric field gradients (10 atoms, 144 k-points): 32 s on 4 vCPUs (Intel Xeon).", "r²SCAN+rVV10 single point (10 atoms, 144 k-points): 39 s on 4 vCPUs (Intel Xeon).", "Together these used 4.7 vCPU-minutes."]}}